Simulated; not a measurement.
{"formula": "Zr9Mo4Ni", "space_group": "P6_3/mmc", "property": "orbital make-up of the electronic states", "method": {"name": "r²SCAN, with Löwdin's projections of the states", "program": "our DFT code", "known_error": "In our tests on 61 crystals, our DFT code and VASP agreed within 0.05 eV on a centre and 1 point on a share nine times in ten, but another choice of orbitals often changes a share by 10 to 60% of itself, and typically moves a centre by 0.1 eV, or by 0.3 for an early metal's d and 0.7 for a metal's p."}, "notes": ["Our DFT code projects the states on free atoms' orbitals, made orthogonal by Löwdin's method, and our own script averages over energy, so counts and shares are approximate.", "A shell's centre is the mean energy of the middle 80% of its filled states, over all its element's atoms, and its marks are the means around their 10% and 90% points. Its count includes its share of the bonds, so a formally empty shell has one too.", "Energies are from the Fermi level, and states are counted down to −12 eV, or −17 for Zr 4d and Mo 4d. A shell may have gaps between its marks, so its centre is a mean and needn't be a level. Weight in a distant band can pull a mark far out, and the centre too.", "Densities of states are of both spins, and are converged to about 5%, except beside narrow peaks and in dips. Those at the Fermi level are averaged over about 0.1 eV, so beside a steep edge they take in its tail.", "The rest of the states lies in shells that aren't named, such as most elements' outer s, or in no orbital, as between the atoms. Most metals' empty p shells aren't projected on, so their neighbours' counts and shares take in part of that weight."], "structure": {"cell": {"a": 8.805, "c": 8.419}, "sites": [["Zr", "6h", 0.5424, 0.0848, 0.25], ["Zr", "12k", 0.1996, 0.3992, 0.0573], ["Mo", "2a", 0, 0, 0], ["Mo", "6h", 0.8901, 0.7802, 0.25], ["Ni", "2c", "1/3", "2/3", 0.25]], "relaxed_in": "r²SCAN", "starting_structure": "a calculated one from the Materials Project"}, "values": {"filled_shells": {"Zr 4d": {"electrons_per_atom": 3.0, "centre_eV": -1.59, "lower_mark_eV": -3.3, "upper_mark_eV": -0.4}, "Mo 4d": {"electrons_per_atom": 5.3, "centre_eV": -2.04, "lower_mark_eV": -3.6, "upper_mark_eV": -0.6}, "Ni 3d": {"electrons_per_atom": 8.8, "centre_eV": -2.55, "lower_mark_eV": -3.1, "upper_mark_eV": -1.4}}, "states_at_the_fermi_level_per_eV_per_atom": 0.91, "mean_states_per_eV_per_atom_in_ranges_from_the_fermi_level": {"−1.5 to 0 eV": 1.22, "−0.3 to 0 eV": 0.89, "0 to 0.3 eV": 0.77, "0 to 1.5 eV": 1.04}, "shares_at_the_fermi_level_percent": {"Zr 4d": 55, "Mo 4d": 25, "Ni 3d": 2, "the rest": 17}, "states_at_the_fermi_level_per_eV_per_atom_of_its_element": {"Zr 4d": 0.78, "Mo 4d": 0.79, "Ni 3d": 0.31}}, "ground_state": {"method": "r²SCAN", "program": "our DFT code", "energy_above_hull_meV_per_atom": 0, "magnetic_order": "none"}, "notes_on_the_results": {"notes": ["Within 1.5 eV of the Fermi level the density of states, per eV and atom and averaged over about 0.1 eV, is highest (1.70) at the upper end of that range. Within 1.5 eV of the Fermi level it is lowest (0.65) at +0.25 eV."]}, "run_times": {"this_property": ["Our DFT code, r²SCAN single point with density of states (28 atoms, 5×5×5 k-mesh, 648-point k-mesh for the density of states): 65 s on 16 vCPUs (AMD EPYC)."]}}